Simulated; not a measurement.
{"formula": "NaPb2InCl6", "space_group": "R3", "property": "relaxed structure and formation energy", "method": {"name": "r²SCAN+rVV10", "program": "dft"}, "notes": ["A learned potential took the relaxation's first steps, and DFT finished it. No distortion of lower symmetry was looked for, except any that an order of spins or orbitals brings, so the crystal may be unstable against one.", "The values with spin–orbit coupling rest on a further run, with no atom moved. All the others leave it out. In our tests on four compounds of Pb, formation energies lay 0.12 eV per atom below measured enthalpies on average without the coupling, and 0.03 below with it.", "The hull is built from a list of measured and predicted phases of these elements, in the same method. Most of those were relaxed by a learned potential and then loosely by DFT, which in a few left the potential's cell as it was.", "Without spin–orbit coupling, which lowers free atoms of Tl, Pb, Bi and Po, the cohesive energy is too high.", "A label such as Pb1 counts that element's sites, in the structure's order.", "The formation energy is relative to bcc Na, fcc Pb, fcc In and Cl₂ molecules.", "Our list of phases has no other structure of this formula, so none was compared.", "Without spin–orbit coupling, the gap in r²SCAN+rVV10 of a halide of Tl or Pb is typically about 10% too narrow.", "With spin–orbit coupling a gap in r²SCAN+rVV10 is usually too narrow, so it needn't be nearer the real one than the gap without."], "caution": "Some of these results are doubtful; see the notes after them.", "values": {"formation_energy_eV_per_atom": -1.44, "energy_above_hull_meV_per_atom": 70, "cohesive_energy_eV_per_atom": 3.23, "band_gap_eV": 2.91, "gap_is_direct": false, "least_direct_gap_eV": 2.93, "density_g_per_cm3": 4.38, "volume_Å3_per_atom": 29.03, "magnetic_order": "none", "formation_energy_with_spin_orbit_eV_per_atom": -1.377, "band_gap_with_spin_orbit_eV": 2.35, "least_direct_gap_with_spin_orbit_eV": 2.5, "dimensions_of_bonding": 3, "is_polar": true, "nearest_neighbours_Å": {"Pb–Cl": 2.8, "Na–Cl": 2.85, "In–Cl": 3.07}, "neighbours": {"Na": "6 Cl at 2.85 Å [NaCl₆ octahedron, angles 77 to 106°]", "Pb1": "6 Cl (3 at 2.80 and 3 at 2.99 Å)", "Pb2": "6 Cl (3 at 2.85 and 3 at 2.92 Å) [PbCl₆ octahedron, angles 76 to 104°]", "In": "6 Cl (3 at 3.07 and 3 at 3.14 Å)", "Cl1": "2 Pb at 2.85 and 2.99 Å, 1 Na at 2.85 Å and 1 In at 3.14 Å", "Cl2": "2 Pb at 2.80 and 2.92 Å, 1 Na at 2.85 Å and 1 In at 3.07 Å"}, "shortest_distances_of_other_pairs_Å": {"Na–Pb": 3.88}, "lowest_mixture_of_other_formulas": [{"formula": "PbCl2", "space_group": "Pnma", "share_of_atoms": 0.6, "formation_energy_eV_per_atom": -1.464, "structure_is_from": "the Materials Project"}, {"formula": "NaCl", "space_group": "Fm-3m", "share_of_atoms": 0.2, "formation_energy_eV_per_atom": -2.147, "structure_is_from": "the Materials Project"}, {"formula": "In7Cl9", "space_group": "Pa-3", "share_of_atoms": 0.178, "formation_energy_eV_per_atom": -1.137, "structure_is_from": "the Materials Project"}, {"formula": "In", "share_of_atoms": 0.022}], "energy_above_that_mixture_meV_per_atom": 70}, "structure": {"cell": {"a": 7.657, "c": 17.155}, "sites": [["Na", "3a", 0, 0, 0], ["Pb", "3a", 0, 0, 0.2262], ["Pb", "3a", 0, 0, 0.7105], ["In", "3a", 0, 0, 0.4714], ["Cl", "9b", 0.0375, 0.3954, 0.2703], ["Cl", "9b", 0.0867, 0.7054, 0.7821]], "relaxed_in": "r²SCAN+rVV10", "before_relaxation": {"source": "a calculated one from the Alexandria database", "space_group": "R3", "cell": {"a": 7.531, "c": 19.763}, "sites": [["Na", "3a", 0, 0, 0], ["Pb", "3a", 0, 0, 0.2017], ["Pb", "3a", 0, 0, 0.6945], ["In", "3a", 0, 0, 0.4868], ["Cl", "9b", 0.0242, 0.3573, 0.2713], ["Cl", "9b", 0.0743, 0.7102, 0.7683]]}}, "notes_on_the_results": {"notes": ["The crystal's relaxation moved far from the starting structure.", "Through its 6 Cl, Na shares a face with 1 Pb, edges with 3 Pb, and corners with 3 Pb and 6 In. Through its 6 Cl, Pb1 shares a face with 1 Na, edges with 3 In, and corners with 3 Na and 6 Pb (Pb–Cl–Pb 123 to 143°). Through its 6 Cl, Pb2 shares a face with 1 In, edges with 3 Na, and corners with 6 Pb (Pb–Cl–Pb 123 to 143°) and 3 In. Through its 6 Cl, In shares a face with 1 Pb, edges with 3 Pb, and corners with 6 Na and 3 Pb.", "No moments survive from a start with parallel spins.", "The band gap is indirect, from the zone-boundary point k = (0, 0, 1.5) to a point near k = (0.22, 0.5, 0.56). The least direct gap lies at the zone-boundary point k = (0, 0, 1.5). Here k is in the reciprocal axes of the conventional cell."], "on_the_method": {"known_error": "On compounds with a large volume per atom in our tests, it missed measured formation enthalpies by 0.06 eV per atom and volumes by 1.7% on average. Its competing phases and elements may have used any of our builds. Put on one zero, their energies agreed within 0.13 meV per atom in nine of ten, but about one magnetic run in fifty ended in another state."}}, "run_times": {"relaxation_and_ground_state": ["The learned potential PET-MAD, first guess at the structure, which DFT may not use (10 atoms): 20 s on 4 vCPUs (AMD EPYC).", "r²SCAN+rVV10 single point, 2 runs (10 atoms, 3×3×3 k-mesh): 13 s and 31 s (spin-polarised) on 4 vCPUs (Intel Xeon).", "r²SCAN+rVV10 relaxation (10 atoms, 3×3×3 k-mesh, 11 steps): 41 s on 4 vCPUs (Intel Xeon).", "r²SCAN+rVV10 relaxation, 2 runs (10 atoms, 2 steps): 5 s (50 k-points) and 11 s (5×5×5 k-mesh) on 16 vCPUs.", "r²SCAN+rVV10 single point with band energies (10 atoms, 50 k-points, bands at 42 k-points): 9 s on 16 vCPUs (Intel Xeon).", "r²SCAN+rVV10 single point with band energies (10 atoms, 50 k-points, bands at 19 k-points): 10 s on 4 vCPUs (Intel Xeon).", "r²SCAN+rVV10+SOC single point with band energies, 2 runs (10 atoms, 3×3×3 k-mesh): 8 s (bands at 9 k-points) and 15 s (with a search for the band edges over many further k-points) on 16 vCPUs (Intel Xeon).", "Together these used 20 vCPU-minutes."]}}